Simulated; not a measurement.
{"formula": "USi2", "space_group": "I4_1/amd", "property": "orbital make-up of the electronic states", "method": {"name": "r²SCAN, with Löwdin's projections of the states", "program": "our DFT code", "known_error": "In our tests on 61 crystals, our DFT code and VASP agreed within 0.05 eV on a centre and 1 point on a share nine times in ten, but another choice of orbitals often changes a share by 10 to 60% of itself, and typically moves a centre by 0.1 eV, or by 0.3 for an early metal's d and 0.7 for a metal's p."}, "notes": ["Our DFT code projects the states on free atoms' orbitals, made orthogonal by Löwdin's method, and our own script averages over energy, so counts and shares are approximate.", "A shell's centre is the mean energy of the middle 80% of its filled states, over all its element's atoms, and its marks are the means around their 10% and 90% points. Its count includes its share of the bonds, so a formally empty shell has one too.", "Energies are from the Fermi level, and states are counted down to −12 eV, or −17 for U 6d and Si 3p. A shell may have gaps between its marks, so its centre is a mean and needn't be a level. Weight in a distant band can pull a mark far out, and the centre too.", "In reality the 5f states of U are much changed by spin–orbit coupling and by correlation, which are left out, so their figures are only a rough guide.", "Densities of states are of both spins, and are converged to about 5%, except beside narrow peaks and in dips. Those at the Fermi level are averaged over about 0.1 eV, so beside a steep edge they take in its tail.", "The rest of the states lies in shells that aren't named, such as most elements' outer s, or in no orbital, as between the atoms. Most metals' empty p shells aren't projected on, so their neighbours' counts and shares take in part of that weight.", "The d shell of U is wide enough to take in part of the neighbours' states, so its weight in the filled states and at the Fermi level can be too high.", "The remaining notes are on the crystal's structure and ground state.", "A real form can lie above another if it is made at high pressure or temperature. DFT can also misrank two forms, as r²SCAN puts rutile above anatase, and hcp Co above bcc.", "A partly filled 5f shell has several states in r²SCAN, and a calculation can end in one that is up to 0.1 eV per atom above the lowest, with another gap and another ranking of the magnetic orders. In our tests, r²SCAN's volumes for metals with moments on uranium ran from 4% too small to 7% too large.", "DFT can miss strong correlation in the 5f bands of uranium, so the real states at the Fermi level may be quite different.", "r²SCAN can give a metal moments that are too large, or that the real one lacks, and can choose the wrong order."], "caution": "The crystal's structure or ground state is in some doubt; see the notes after the results.", "structure": {"origin_choice": 2, "cell": {"a": 3.949, "c": 14.396}, "sites": [["U", "4a", 0, 0.75, 0.125], ["Si", "8e", 0, 0.25, 0.2929]], "relaxed_in": "r²SCAN", "starting_structure": "a calculated one from the Materials Project"}, "values": {"filled_shells": {"U 6d": {"electrons_per_atom": 2.9, "centre_eV": -3.37, "lower_mark_eV": -9.4, "upper_mark_eV": -0.7}, "U 5f": {"electrons_per_atom": 3.0, "centre_eV": -0.69, "lower_mark_eV": -2.2, "upper_mark_eV": -0.2}, "Si 3p": {"electrons_per_atom": 2.6, "centre_eV": -4.09, "lower_mark_eV": -8.4, "upper_mark_eV": -1.4}}, "states_at_the_fermi_level_per_eV_per_atom": 0.68, "mean_states_per_eV_per_atom_in_ranges_from_the_fermi_level": {"−1.5 to 0 eV": 0.92, "−0.3 to 0 eV": 0.77, "0 to 0.3 eV": 0.8, "0 to 1.5 eV": 1.34}, "shares_at_the_fermi_level_percent": {"U 5f": 57, "U 6d": 16, "Si 3p": 15, "the rest": 11}, "states_at_the_fermi_level_per_eV_per_atom_of_its_element": {"U 6d": 0.34, "U 5f": 1.17, "Si 3p": 0.16}}, "ground_state": {"method": "r²SCAN", "program": "our DFT code", "energy_above_hull_meV_per_atom": 11, "magnetic_order": "antiferromagnetic", "kind_of_order_is_decided_in_this_method": false}, "notes_on_the_results": {"notes": ["Within 1.5 eV of the Fermi level the density of states, per eV and atom and averaged over about 0.1 eV, is highest (2.01) at +1.20 eV. Within 1.5 eV of the Fermi level it is lowest (0.35) at the lower end of that range.", "The remaining notes are on the crystal's structure and ground state.", "The crystal lies 11 meV per atom above another structure of this formula, a measured one (COD 1539905) in space group P6/mmm.", "The ground state's moments on uranium are the spins alone, without the orbital moments that spin–orbit coupling brings. The real moments on uranium, and their order, may be quite different, and in many such metals they vanish.", "The magnetic order is undecided, since the lowest states are too close to rank with confidence.", "In its magnetic order, a distortion strains the crystal by up to 1.1% and shifts atoms by up to 0.02 Å, which is averaged out in the structure that is given."]}, "run_times": {"this_property": ["Our DFT code, r²SCAN single point with density of states (24 atoms, 140 k-points, 756-point k-mesh for the density of states, spin-polarised): 6.2 min on 16 vCPUs (Intel Xeon)."]}}